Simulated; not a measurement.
{"series": "Zn through openings in monolayer 1H-TaS₂", "what_changes": "the opening", "about": "These values are gathered from the members' own records, and the series may have further members that aren't given here. A pair of members is compared in the methods that have both. The methods disagree on it if two put it in opposite orders, each by more than any stated margin, and it's otherwise too close to tell if one is within that margin. Signs are counted likewise. A percentage is null where the mean size is within the margin. Agreement between methods doesn't show that they're right.", "quantities": [{"quantity": "the barrier for one neutral atom to pass through, from where it lands on the upper face (0 where it falls into the opening; a low one can hide a deep trap, as it leaves out the energy to get away), in eV", "methods_and_checks": ["Plane-wave PAW DFT in our DFT code, on a neutral, free-standing sheet. r²SCAN+rVV10 (in TaS₂ and NbS₂, rev-vdW-DF2) relaxed the minima and paths, which the learned potential PET-MAD-S 1.6 proposed, and the other functionals are single points at its structures. The barriers are unchecked, as we found no measured one for a metal's passage through a known opening. Against related measurements, mostly on supported sheets or bulk crystals, r²SCAN+rVV10 missed two of our marks. Taking a top under the free atom's energy plus 0.3 eV as passable, it gave 4 of 5 reported outcomes (3 of them inferred with DFT's help), but not the only one that was blocked, Au at bilayer silica. For K on graphene it gave a binding 46% (0.46 eV) stronger, and a height just over 7% lower, than those on graphite, against marks of 25% and 7%. It met our marks on 6 bond lengths in graphene's holes (1.2% off on average; 4 are EXAFS fits of N-doped carbon powders) and on adatoms' sites and magnetism (5 of 6 right, but not Co's site). The search can miss a lower path or minimum. A second one, with other random starts and twice the effort, moved 5 of 58 random cases' barriers by over 0.1 eV: one down by 0.4 eV (53%), and four up by 8 to 14%. Another learned potential led DFT to a barrier over 0.1 eV lower in 2 of 27 (by 4 to 5%), and to such a deeper minimum in 1 of 28 (by 7% of its binding). Cells about twice as large moved 10 barriers by 0.05 eV on average (1.5% of their mean, but 45% of the smallest), and their binding energies by up to 7%, though the cases that depend most on the k-mesh weren't among them. In 4 cases VASP, on the same structures, differed by up to 0.02 eV in the barrier (at most 8%) and up to 0.13 eV in the binding energy (29% of that one)."], "members": [{"member": "O in place of one S of the upper face", "rev-vdW-DF2": 2.98, "r²SCAN+rVV10": 2.93, "RPBE": 3.02}, {"member": "no defect", "rev-vdW-DF2": 3.49, "r²SCAN+rVV10": 3.47, "RPBE": 3.55}, {"member": "one S vacancy in the upper face", "rev-vdW-DF2": 3.61, "r²SCAN+rVV10": 3.55, "RPBE": 3.7}, {"member": "one Ta vacancy", "note": "A trap lies on the path, out of which the atom has to climb about 0.9 eV in rev-vdW-DF2, more than the barrier from above. In rev-vdW-DF2 the opening holds the atom 2.4 eV more tightly than the perfect sheet does, so getting away costs more than passing.", "rev-vdW-DF2": 0.16, "RPBE": 0.23}, {"member": "two S vacancies, one in each face and as close as they can be", "rev-vdW-DF2": 1.44, "r²SCAN+rVV10": 1.27, "RPBE": 1.75}]}, {"quantity": "the atom's binding energy in the deepest minimum that was found at the opening with the sheet's atoms in their places, from the free atom (positive where it binds), in eV", "methods_and_checks": ["Plane-wave PAW DFT in our DFT code, on a neutral, free-standing sheet. r²SCAN+rVV10 (in TaS₂ and NbS₂, rev-vdW-DF2) relaxed the minima and paths, which the learned potential PET-MAD-S 1.6 proposed, and the other functionals are single points at its structures. The barriers are unchecked, as we found no measured one for a metal's passage through a known opening. Against related measurements, mostly on supported sheets or bulk crystals, r²SCAN+rVV10 missed two of our marks. Taking a top under the free atom's energy plus 0.3 eV as passable, it gave 4 of 5 reported outcomes (3 of them inferred with DFT's help), but not the only one that was blocked, Au at bilayer silica. For K on graphene it gave a binding 46% (0.46 eV) stronger, and a height just over 7% lower, than those on graphite, against marks of 25% and 7%. It met our marks on 6 bond lengths in graphene's holes (1.2% off on average; 4 are EXAFS fits of N-doped carbon powders) and on adatoms' sites and magnetism (5 of 6 right, but not Co's site). The search can miss a lower path or minimum. A second one, with other random starts and twice the effort, moved 5 of 58 random cases' barriers by over 0.1 eV: one down by 0.4 eV (53%), and four up by 8 to 14%. Another learned potential led DFT to a barrier over 0.1 eV lower in 2 of 27 (by 4 to 5%), and to such a deeper minimum in 1 of 28 (by 7% of its binding). Cells about twice as large moved 10 barriers by 0.05 eV on average (1.5% of their mean, but 45% of the smallest), and their binding energies by up to 7%, though the cases that depend most on the k-mesh weren't among them. In 4 cases VASP, on the same structures, differed by up to 0.02 eV in the barrier (at most 8%) and up to 0.13 eV in the binding energy (29% of that one)."], "members": [{"member": "O in place of one S of the upper face", "rev-vdW-DF2": 0.83, "RPBE": 0.35}, {"member": "no defect", "rev-vdW-DF2": 0.79, "RPBE": 0.26}, {"member": "one S vacancy in the upper face", "rev-vdW-DF2": 1.05, "r²SCAN+rVV10": 1.27, "RPBE": 0.6}, {"member": "one Ta vacancy", "rev-vdW-DF2": 3.15, "r²SCAN+rVV10": 3.92, "RPBE": 2.81}, {"member": "two S vacancies, one in each face and as close as they can be", "rev-vdW-DF2": 1.43, "r²SCAN+rVV10": 1.75, "RPBE": 0.96}]}]}